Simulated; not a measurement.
{"molecule": "Ti(OMe)2", "what": "The cross section and rate for the ionisation of dimethoxotitanium by electrons, with its polarisability, in the gas", "formula": "C2H6O2Ti", "ligands": {"OMe": "methoxo"}, "about": "Each species is calculated as one molecule in vacuum, in its lowest form found. Molecules are chosen to fill series, and some have never been made.", "series": ["The ions of M(OMe)2, in the gas", "The ions of Ti(OMe)X, in the gas", "The ions of TiX2, in the gas", "The ions of TiCp₂₋ₙ(OMe)ₙ, in the gas", "The ions of TiClₙ(OMe)2, in the gas", "The ions of TiCl₂₋ₙ(OMe)ₙ, in the gas", "The ions of Ti(OMe)ₙ, in the gas"], "method": {"structure": "The lowest form found of the neutral, a triplet, from starts that the learned potential OrbMol-v2 proposed. It was relaxed in ωB97X-D3(BJ), in PySCF.", "cross_section": "The binary-encounter-Bethe (BEB) model of Kim and Rudd (Phys. Rev. A 50, 3954), a formula with no fitted constant, on the binding and kinetic energies of Hartree–Fock orbitals from PySCF 2.15.1. Those are in def2-TZVP. The level with the largest share (99%) of the orbital that ωB97X-D3(BJ)'s ion lacks is moved to ωB97M-V's vertical ionisation energy, as is any that lies above that, and the others keep Hartree–Fock's energies, which are often too deep. The rates depend strongly on those levels, so they're rougher than the peak. It's the total over all the ions that a collision gives, but leaves out excitation followed by autoionisation. Orbitals of like energies are listed together. Atoms beyond Ne have that basis uncontracted, and SBKJC core potentials, after Huo and Kim (Chem. Phys. Lett. 319, 576). Ionisation from those cores is left out.", "on_G₀W₀'s_levels": "The same sum, on ωB97X-D3(BJ)'s orbitals in that basis, with their binding energies from PySCF's G₀W₀ (density-fitted, by analytic continuation), and with no level moved. Each estimates a band of the photoelectron spectrum, without spin–orbit coupling, though beyond about 20 eV a real band often breaks up into satellites. Levels that DFT puts deeper than 40 eV only keep DFT's energies, and are marked so. A level's make-up is Löwdin's, in the free atoms' orbitals. Each spin has levels of its own, which only roughly stand for the ion's multiplets.", "dipole_and_polarisability": "ωB97M-V without its VV10 term, in PySCF, with all electrons in x2c-TZVPPall and diffuse functions. The polarisability is the electronic part alone, from the dipole in small static fields."}, "checks_against_measurements": ["On 1 measured peak cross section of a transition metal's compound, BEB on Hartree–Fock's levels is off by 0.30 Å² (2.0%), but that is too few to judge. BEB on G₀W₀'s levels is off by 9.7%.", "The rates, and the cross sections away from the peak, aren't checked.", "On 23 measured first photoelectron bands of transition metals' compounds (mostly closed shells), G₀W₀ is off by a mean of 0.25 eV (2.6%) and at most 0.7 eV, which passes the limit of 5% that was set beforehand. Their deeper levels aren't checked.", "On 16 measured polarisabilities (of hydrides, halides, three metallocenes and OsO4), ωB97M-V is off by a mean of 0.31 Å³ (3.6%), which passes the limit of 6% that was set beforehand, as do its trends. It had no case like this one, so this counts as unchecked."], "vertical_ionisation_energy_eV": {"ωB97M-V": 6.52, "PBE0-D3(BJ)": 6.55, "r²SCAN-D4": 6.54, "B2GP-PLYP-D3(BJ)": 6.5, "CCSD(T)": 6.58}, "Hartree–Fock_orbitals_[binding_eV,kinetic_eV,electrons]": [[7.4, 44.4, 1, "moved to the ionisation energy"], [11.2, 60.1, 1], [11.3, 51.3, 1], [11.6, 51.1, 4], [11.8, 97.3, 1], [11.9, 50.3, 2], [15.6, 57.5, 2], [16.3, 33.8, 8], [17.0, 52.3, 2], [24.2, 44.2, 3], [24.5, 43.5, 1], [34.9, 71.6, 3], [35.4, 71.3, 1], [47.3, 65.9, 2], [48.5, 63.3, 1], [51.0, 65.1, 3], [78.0, 37.0, 1], [80.8, 37.1, 1], [306.3, 436.0, 4], [558.2, 794.4, 4]], "BEB_cross_section_Å²": {"8 eV": 0.216, "10 eV": 0.495, "12 eV": 0.841, "15 eV": 2.01, "20 eV": 4.4, "30 eV": 8.13, "50 eV": 11.4, "70 eV": 12.3, "100 eV": 12.3, "200 eV": 10.2, "500 eV": 6.21, "1000 eV": 3.82}, "its_peak": {"eV": 83, "Å²": 12.5}, "BEB_rate_coefficient_for_Maxwellian_electrons_m³_per_s": {"kT = 2 eV": {"value": 6.5e-16, "with_the_methods'_highest_and_lowest_ionisation_energies": [6.4e-16, 6.6e-16]}, "kT = 3 eV": {"value": 3.5e-15, "with_the_methods'_highest_and_lowest_ionisation_energies": [3.4e-15, 3.5e-15]}, "kT = 5 eV": {"value": 1.8e-14, "with_the_methods'_highest_and_lowest_ionisation_energies": [1.8e-14, 1.8e-14]}, "kT = 10 eV": {"value": 8.5e-14, "with_the_methods'_highest_and_lowest_ionisation_energies": [8.4e-14, 8.5e-14]}}, "on_G₀W₀'s_levels": {"G₀W₀_levels_[binding_eV,kinetic_eV,electrons,make-up]": [[6.6, 48.8, 1, "51% Ti 4s, 45% Ti 3d"], [7.8, 102.9, 1, "93% Ti 3d"], [10.2, 55.0, 4, "75% O 2p"], [10.7, 53.8, 4, "60% O 2p"], [14.3, 60.5, 2, "62% O 2p"], [15.2, 32.7, 8, "49% C 2p, 24% H 1s"], [15.6, 54.4, 2, "51% O 2p, 24% C 2p"], [21.7, 46.2, 4, "36% C 2s, 32% H 1s"], [29.8, 71.5, 4, "64% O 2s"], [42.1, 64.4, 3, "98% Ti 3p", "DFT's"], [43.8, 64.7, 3, "98% Ti 3p", "DFT's"], [67.4, 36.6, 1, "98% Ti 3s", "DFT's"], [68.9, 36.7, 1, "98% Ti 3s", "DFT's"], [280.4, 435.6, 4, "99% C 1s", "DFT's"], [522.2, 793.8, 4, "100% O 1s", "DFT's"]], "BEB_cross_section_Å²": {"8 eV": 0.203, "10 eV": 0.563, "12 eV": 1.4, "15 eV": 2.81, "20 eV": 5.8, "30 eV": 9.95, "50 eV": 13.5, "70 eV": 14.4, "100 eV": 14.3, "200 eV": 11.7, "500 eV": 7.06, "1000 eV": 4.33}, "its_peak": {"eV": 80, "Å²": 14.5}, "BEB_rate_coefficient_for_Maxwellian_electrons_m³_per_s": {"kT = 2 eV": 8.4e-16, "kT = 3 eV": 4.6e-15, "kT = 5 eV": 2.4e-14, "kT = 10 eV": 1.1e-13}, "agreement": "Its first level, at 6.56 eV, is within 1% of ωB97M-V's vertical ionisation energy. Its peak is 16% above that on Hartree–Fock's levels, and its rate at kT = 3 eV is 34% above theirs."}, "in_ωB97M-V": {"dipole_moment_D": 0.21, "mean_polarisability_Å³": 13.1}, "atoms_in_ωB97X-D3(BJ)_Å": "Ti 0.000 0.000 0.000; C -0.006 -3.104 -0.817; O 0.044 -1.739 -0.536; H -0.899 -3.346 -1.405; H 0.876 -3.411 -1.391; H -0.035 -3.692 0.109; C -0.562 2.695 1.649; O -0.275 1.575 0.871; H -0.628 2.426 2.710; H -1.517 3.142 1.348; H 0.222 3.454 1.536", "run_times": ["ωB97X-D3(BJ) relaxations of a neutral species, with its vibrations, and its single points in four functionals and with spin–orbit coupling, and its ions at that structure, its Hartree–Fock orbitals and its dipole in small fields, in PySCF (11 atoms): 1,536 s on 4 vCPUs (AMD EPYC).", "ωB97X-D3(BJ) single points of a neutral and its cation, with the neutral's Hartree–Fock orbitals and G0W0 levels, in PySCF (11 atoms): 96 s on 4 vCPUs (Intel Xeon)."]}